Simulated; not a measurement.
{"formula": "TiTaMnRh", "space_group": "P4mm", "property": "relaxed structure and formation energy", "method": {"name": "r²SCAN", "program": "dft", "known_error": "On alloys and other crystals with few anions or none in our tests, it missed measured formation enthalpies by 0.05 eV per atom and volumes by 1.5% on average. Its competing phases and elements may have used any of our builds. Put on one zero, their energies agreed within 0.13 meV per atom in nine of ten, but about one magnetic run in fifty ended in another state."}, "notes": ["A learned potential took the relaxation's first steps, and DFT finished it. No distortion of lower symmetry was looked for, except any that an order of spins or orbitals brings, so the crystal may be unstable against one.", "The values with spin–orbit coupling rest on a further run, with no atom moved. All the others leave it out.", "The hull is built from a list of measured and predicted phases of these elements, in the same method. Most of those were relaxed by a learned potential and then loosely by DFT, which in a few left the potential's cell as it was.", "In our tests the cohesive energies of 22 transition metals missed by 0.4 eV per atom on average, and a compound carries its elements' errors in proportion.", "The states at the Fermi level are averaged over about 0.1 eV.", "Our list of phases has no other structure of this formula, so none was compared."], "values": {"formation_energy_eV_per_atom": -0.41, "energy_above_hull_meV_per_atom": 73, "cohesive_energy_eV_per_atom": 5.74, "band_gap_eV": 0.0, "states_at_fermi_level_per_eV_per_atom": 0.77, "unenhanced_sommerfeld_coefficient_mJ_per_K2_per_mol_of_atoms": 1.8, "density_g_per_cm3": 11.16, "volume_Å3_per_atom": 14.39, "magnetic_order": "none", "formation_energy_with_spin_orbit_eV_per_atom": -0.414, "band_gap_with_spin_orbit_eV": 0.0, "states_at_fermi_level_with_spin_orbit_per_eV_per_atom": 0.76, "dimensions_of_bonding": 3, "is_polar": true, "nearest_neighbours_Å": {"Ti–Mn": 2.59, "Ta–Mn": 2.61, "Ti–Rh": 2.68}, "neighbours": {"Ti": "4 Mn at 2.59 Å, 4 Rh at 2.68 Å, 2 Ta at 2.90 and 3.30 Å and 4 Ti at 3.04 Å", "Ta": "4 Mn at 2.61 Å, 4 Rh at 2.75 Å, 2 Ti at 2.90 and 3.30 Å and 4 Ta at 3.04 Å", "Mn": "4 Ti at 2.59 Å, 4 Ta at 2.61 Å, 1 Rh at 3.03 Å and 4 Mn at 3.04 Å", "Rh": "4 Ti at 2.68 Å, 4 Ta at 2.75 Å, 1 Mn at 3.03 Å and 4 Rh at 3.04 Å"}, "lowest_mixture_of_other_formulas": [{"formula": "Ti2MnRh", "space_group": "P4/mmm", "share_of_atoms": 0.4, "formation_energy_eV_per_atom": -0.583, "structure_is_from": "OQMD"}, {"formula": "TaMn", "space_group": "Pm-3m", "share_of_atoms": 0.2, "formation_energy_eV_per_atom": -0.131, "structure_is_by_analogy": true}, {"formula": "Ta3Rh", "space_group": "Pm-3n", "share_of_atoms": 0.2, "formation_energy_eV_per_atom": -0.364, "structure_is_by_analogy": true}, {"formula": "TiMnRh2", "space_group": "Fm-3m", "share_of_atoms": 0.2, "formation_energy_eV_per_atom": -0.756, "structure_is_from": "the Materials Project"}], "energy_above_that_mixture_meV_per_atom": 73}, "structure": {"cell": {"a": 3.045, "c": 6.206}, "sites": [["Ti", "1a", 0, 0, 0], ["Ta", "1a", 0, 0, 0.468], ["Mn", "1b", 0.5, 0.5, 0.2306], ["Rh", "1b", 0.5, 0.5, 0.7427]], "relaxed_in": "r²SCAN", "before_relaxation": {"source": "a calculated one from the Alexandria database", "space_group": "P4mm", "cell": {"a": 3.036, "c": 6.346}, "sites": [["Ti", "1a", 0, 0, 0], ["Ta", "1a", 0, 0, 0.4638], ["Mn", "1b", 0.5, 0.5, 0.2262], ["Rh", "1b", 0.5, 0.5, 0.743]]}}, "notes_on_the_results": {"notes": ["The formation energy is relative to ω-Ti (lower in r²SCAN than its usual form), bcc Ta, antiferromagnetic δ-Mn (lower in r²SCAN than its usual form) and fcc Rh.", "No lower state came from starting with parallel or opposed spins."]}, "run_times": {"relaxation_and_ground_state": ["The learned potential PET-OMat, first guess at the structure, which DFT may not use (4 atoms): 8 s on 4 vCPUs (Intel Xeon).", "r²SCAN single point, 24 runs: from 7 s (4 atoms, 1,024 k-points, light settings) to 58 s (8 atoms, 360 k-points, spin-polarised, light settings) on 4 vCPUs (AMD EPYC), summing to 9.6 min.", "r²SCAN single point (16 atoms, 256 k-points, spin-polarised, light settings): 37 s on 16 vCPUs (AMD EPYC).", "r²SCAN relaxation, 3 runs (4 atoms): from 20 s (648 k-points, 6 steps) to 44 s (512 k-points, spin-polarised, 10 steps) on 4 vCPUs (AMD EPYC), summing to 1.8 min.", "r²SCAN relaxation (4 atoms, 3,584 k-points, 7 steps): 14 s on 16 vCPUs (AMD EPYC).", "r²SCAN single point, 3 runs (4 atoms, spin-polarised, light settings): from 23 s (648 k-points) to 27 s (800 k-points) on 4 vCPUs (AMD EPYC), summing to 76 s.", "r²SCAN single point with band energies (4 atoms, 810 k-points, bands at 325 k-points): 13 s on 4 vCPUs (AMD EPYC).", "r²SCAN single point with density of states (4 atoms, 2,744 k-points): 23 s on 4 vCPUs (AMD EPYC).", "r²SCAN+SOC single point with density of states (4 atoms, 2,744 k-points): 41 s on 16 vCPUs (AMD EPYC).", "Together these used 78 vCPU-minutes."]}}